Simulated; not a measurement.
{"series": "Responses to fields and strains: Wurtzites with 2 Lu on cation sites, in a cell of 48 formula units, stress-free", "what_changes": "the host", "about": "These values are gathered from the members' own records, and the series may have further members that aren't given here. A pair of members is compared in the methods that have both. The methods disagree on it if two put it in opposite orders, each by more than any stated margin, and it's otherwise too close to tell if one is within that margin. Signs are counted likewise. A percentage is null where the mean size is within the margin. Agreement between methods doesn't show that they're right.", "quantities": [{"quantity": "the wurtzite phase's static permittivity along c", "methods_and_checks": [{"for": ["AlN", "Al0.75Sc0.25N", "Al0.67Sc0.33N", "Al0.83Sc0.17N"], "about": "DFT, for one domain at 0 K, from structures that the learned potential PET-MAD proposed. Each functional has its own relaxations. Against measurements, the static permittivity of stress-free cells in r²SCAN+rVV10 had errors of −35 to +15% (9 values) in AlN and its alloys."}, {"for": ["GaN", "Ga0.75Sc0.25N"], "about": "DFT, for one domain at 0 K, from structures that the learned potential PET-MAD proposed. Each functional has its own relaxations. Against measurements, the static permittivity of stress-free cells in r²SCAN+rVV10 had errors of +0 to +1% (2 values) in GaN."}], "members": [{"member": "AlN", "r²SCAN+rVV10": 9.47, "r²SCAN": 9.5, "PBEsol": 10.13, "LDA": 9.87, "HSE06": 9.48}, {"member": "GaN", "r²SCAN+rVV10": 10.76, "r²SCAN": 10.85, "PBEsol": 11.41, "LDA": 10.93, "HSE06": 10.52}, {"member": "Al0.75Sc0.25N", "r²SCAN+rVV10": 12.31, "r²SCAN": 12.33, "PBEsol": 13.18, "LDA": 12.96, "HSE06": 12.22}, {"member": "Al0.67Sc0.33N", "r²SCAN+rVV10": 13.41, "r²SCAN": 13.35, "PBEsol": 14.49, "LDA": 14.37, "HSE06": 13.25}, {"member": "Al0.83Sc0.17N", "r²SCAN+rVV10": 11.13, "r²SCAN": 11.16, "PBEsol": 11.89, "LDA": 11.65, "HSE06": 11.06}, {"member": "Ga0.75Sc0.25N", "r²SCAN+rVV10": 12.84, "r²SCAN": 12.89, "PBEsol": 13.57, "LDA": 13.21, "HSE06": 12.45}], "agreement": {"margin": 0.05, "all methods": {"on_each_member's_sign": {"agree": 6, "disagree": 0}, "on_each_pair's_order": {"agree": 15, "disagree": 0}}, "r²SCAN against r²SCAN+rVV10": {"on_each_member's_sign": {"agree": 6, "disagree": 0}, "on_each_pair's_order": {"agree": 15, "disagree": 0}, "mean_difference": 0.0267, "mean_absolute_difference_as_percent_of_the_mean_size": 0.4, "mean_absolute_difference_in_changes_between_members_as_percent_of_their_mean_size": 3.1}, "PBEsol against r²SCAN+rVV10": {"on_each_member's_sign": {"agree": 6, "disagree": 0}, "on_each_pair's_order": {"agree": 15, "disagree": 0}, "mean_difference": 0.792, "mean_absolute_difference_as_percent_of_the_mean_size": 6.8, "mean_absolute_difference_in_changes_between_members_as_percent_of_their_mean_size": 10.4}, "LDA against r²SCAN+rVV10": {"on_each_member's_sign": {"agree": 6, "disagree": 0}, "on_each_pair's_order": {"agree": 15, "disagree": 0}, "mean_difference": 0.512, "mean_absolute_difference_as_percent_of_the_mean_size": 4.4, "mean_absolute_difference_in_changes_between_members_as_percent_of_their_mean_size": 18.1}, "HSE06 against r²SCAN+rVV10": {"on_each_member's_sign": {"agree": 6, "disagree": 0}, "on_each_pair's_order": {"agree": 15, "disagree": 0}, "mean_difference": -0.157, "mean_absolute_difference_as_percent_of_the_mean_size": 1.4, "mean_absolute_difference_in_changes_between_members_as_percent_of_their_mean_size": 9.5}}}, {"quantity": "the wurtzite phase's e33, in C/m²", "methods_and_checks": [{"for": ["AlN", "Al0.75Sc0.25N", "Al0.67Sc0.33N", "Al0.83Sc0.17N"], "about": "DFT, for one domain at 0 K, from structures that the learned potential PET-MAD proposed. Each functional has its own relaxations. Against measurements, the constants e of stress-free cells in r²SCAN+rVV10 had errors of −13 to +24% (14 values) in AlN and its alloys."}, {"for": ["GaN", "Ga0.75Sc0.25N"], "about": "DFT, for one domain at 0 K, from structures that the learned potential PET-MAD proposed. Each functional has its own relaxations. This quantity wasn't checked against measurements in GaN."}], "members": [{"member": "AlN", "r²SCAN+rVV10": 1.58, "r²SCAN": 1.53, "PBEsol": 1.65, "LDA": 1.71, "HSE06": 1.6}, {"member": "GaN", "r²SCAN+rVV10": 0.87, "r²SCAN": 0.81, "PBEsol": 0.83, "LDA": 0.89, "HSE06": 0.86}, {"member": "Al0.75Sc0.25N", "r²SCAN+rVV10": 2.26, "r²SCAN": 2.19, "PBEsol": 2.39, "LDA": 2.52, "HSE06": 2.28}, {"member": "Al0.67Sc0.33N", "r²SCAN+rVV10": 2.64, "r²SCAN": 2.51, "PBEsol": 2.83, "LDA": 3.01, "HSE06": 2.64}, {"member": "Al0.83Sc0.17N", "r²SCAN+rVV10": 1.98, "r²SCAN": 1.91, "PBEsol": 2.07, "LDA": 2.17, "HSE06": 1.99}, {"member": "Ga0.75Sc0.25N", "r²SCAN+rVV10": 1.66, "r²SCAN": 1.56, "PBEsol": 1.63, "LDA": 1.74, "HSE06": 1.59}], "agreement": {"margin": 0.015, "all methods": {"on_each_member's_sign": {"agree": 6, "disagree": 0}, "on_each_pair's_order": {"agree": 14, "disagree": 1}}, "r²SCAN against r²SCAN+rVV10": {"on_each_member's_sign": {"agree": 6, "disagree": 0}, "on_each_pair's_order": {"agree": 15, "disagree": 0}, "mean_difference": -0.08, "mean_absolute_difference_as_percent_of_the_mean_size": 4.4, "mean_absolute_difference_in_changes_between_members_as_percent_of_their_mean_size": 4.6}, "PBEsol against r²SCAN+rVV10": {"on_each_member's_sign": {"agree": 6, "disagree": 0}, "on_each_pair's_order": {"agree": 14, "disagree": 1}, "mean_difference": 0.0683, "mean_absolute_difference_as_percent_of_the_mean_size": 5.0, "mean_absolute_difference_in_changes_between_members_as_percent_of_their_mean_size": 14.7}, "LDA against r²SCAN+rVV10": {"on_each_member's_sign": {"agree": 6, "disagree": 0}, "on_each_pair's_order": {"agree": 15, "disagree": 0}, "mean_difference": 0.175, "mean_absolute_difference_as_percent_of_the_mean_size": 9.6, "mean_absolute_difference_in_changes_between_members_as_percent_of_their_mean_size": 21.0}, "HSE06 against r²SCAN+rVV10": {"on_each_member's_sign": {"agree": 6, "disagree": 0}, "on_each_pair's_order": {"agree": 14, "disagree": 0, "too_close_to_tell": 1}, "mean_difference": -0.005, "mean_absolute_difference_as_percent_of_the_mean_size": 1.2, "mean_absolute_difference_in_changes_between_members_as_percent_of_their_mean_size": 4.9}}}, {"quantity": "the wurtzite phase's d33 with its plane clamped, in pm/V", "methods_and_checks": [{"for": ["AlN", "Al0.75Sc0.25N", "Al0.67Sc0.33N", "Al0.83Sc0.17N"], "about": "DFT, for one domain at 0 K, from structures that the learned potential PET-MAD proposed. Each functional has its own relaxations. Against measurements, the constants d of stress-free cells in r²SCAN+rVV10 had errors of −22 to +28% (9 values) in AlN and its alloys."}, {"for": ["GaN", "Ga0.75Sc0.25N"], "about": "DFT, for one domain at 0 K, from structures that the learned potential PET-MAD proposed. Each functional has its own relaxations. This quantity wasn't checked against measurements in GaN."}], "members": [{"member": "AlN", "r²SCAN+rVV10": 4.41, "r²SCAN": 4.28, "PBEsol": 5.02, "LDA": 4.97, "HSE06": 4.54}, {"member": "GaN", "r²SCAN+rVV10": 2.34, "r²SCAN": 2.19, "PBEsol": 2.34, "LDA": 2.35, "HSE06": 2.32}, {"member": "Al0.75Sc0.25N", "r²SCAN+rVV10": 9.48, "r²SCAN": 9.09, "PBEsol": 11.17, "LDA": 11.45, "HSE06": 9.66}, {"member": "Al0.67Sc0.33N", "r²SCAN+rVV10": 13.55, "r²SCAN": 12.65, "PBEsol": 16.6, "LDA": 17.53, "HSE06": 13.62}, {"member": "Al0.83Sc0.17N", "r²SCAN+rVV10": 7.23, "r²SCAN": 6.94, "PBEsol": 8.33, "LDA": 8.46, "HSE06": 7.37}, {"member": "Ga0.75Sc0.25N", "r²SCAN+rVV10": 6.68, "r²SCAN": 6.27, "PBEsol": 6.9, "LDA": 7.02, "HSE06": 6.32}], "agreement": {"margin": 0.05, "all methods": {"on_each_member's_sign": {"agree": 6, "disagree": 0}, "on_each_pair's_order": {"agree": 15, "disagree": 0}}, "r²SCAN against r²SCAN+rVV10": {"on_each_member's_sign": {"agree": 6, "disagree": 0}, "on_each_pair's_order": {"agree": 15, "disagree": 0}, "mean_difference": -0.378, "mean_absolute_difference_as_percent_of_the_mean_size": 5.2, "mean_absolute_difference_in_changes_between_members_as_percent_of_their_mean_size": 6.6}, "PBEsol against r²SCAN+rVV10": {"on_each_member's_sign": {"agree": 6, "disagree": 0}, "on_each_pair's_order": {"agree": 15, "disagree": 0}, "mean_difference": 1.11, "mean_absolute_difference_as_percent_of_the_mean_size": 15.3, "mean_absolute_difference_in_changes_between_members_as_percent_of_their_mean_size": 28.1}, "LDA against r²SCAN+rVV10": {"on_each_member's_sign": {"agree": 6, "disagree": 0}, "on_each_pair's_order": {"agree": 15, "disagree": 0}, "mean_difference": 1.35, "mean_absolute_difference_as_percent_of_the_mean_size": 18.5, "mean_absolute_difference_in_changes_between_members_as_percent_of_their_mean_size": 35.4}, "HSE06 against r²SCAN+rVV10": {"on_each_member's_sign": {"agree": 6, "disagree": 0}, "on_each_pair's_order": {"agree": 15, "disagree": 0}, "mean_difference": 0.0233, "mean_absolute_difference_as_percent_of_the_mean_size": 2.1, "mean_absolute_difference_in_changes_between_members_as_percent_of_their_mean_size": 4.5}}}, {"quantity": "the wurtzite phase's thickness coupling kt², in %", "methods_and_checks": [{"for": ["AlN", "Al0.75Sc0.25N", "Al0.67Sc0.33N", "Al0.83Sc0.17N"], "about": "DFT, for one domain at 0 K, from structures that the learned potential PET-MAD proposed. Each functional has its own relaxations. Against measurements, the coupling of stress-free cells in r²SCAN+rVV10 had errors of −4 to +94% (7 values) in AlN and its alloys."}, {"for": ["GaN", "Ga0.75Sc0.25N"], "about": "DFT, for one domain at 0 K, from structures that the learned potential PET-MAD proposed. Each functional has its own relaxations. This quantity wasn't checked against measurements in GaN."}], "members": [{"member": "AlN", "r²SCAN+rVV10": 7.7, "r²SCAN": 7.2, "PBEsol": 8.5, "LDA": 8.9, "HSE06": 8.0}, {"member": "GaN", "r²SCAN+rVV10": 2.1, "r²SCAN": 1.8, "PBEsol": 1.9, "LDA": 2.1, "HSE06": 2.1}, {"member": "Al0.75Sc0.25N", "r²SCAN+rVV10": 16.4, "r²SCAN": 15.4, "PBEsol": 18.6, "LDA": 20.1, "HSE06": 16.9}, {"member": "Al0.67Sc0.33N", "r²SCAN+rVV10": 23.1, "r²SCAN": 21.2, "PBEsol": 26.8, "LDA": 29.3, "HSE06": 23.4}, {"member": "Al0.83Sc0.17N", "r²SCAN+rVV10": 12.7, "r²SCAN": 11.8, "PBEsol": 14.1, "LDA": 15.1, "HSE06": 13.1}, {"member": "Ga0.75Sc0.25N", "r²SCAN+rVV10": 8.9, "r²SCAN": 7.9, "PBEsol": 8.6, "LDA": 9.4, "HSE06": 8.4}], "agreement": {"margin": 0.15, "all methods": {"on_each_member's_sign": {"agree": 6, "disagree": 0}, "on_each_pair's_order": {"agree": 14, "disagree": 0, "too_close_to_tell": 1}}, "r²SCAN against r²SCAN+rVV10": {"on_each_member's_sign": {"agree": 6, "disagree": 0}, "on_each_pair's_order": {"agree": 15, "disagree": 0}, "mean_difference": -0.933, "mean_absolute_difference_as_percent_of_the_mean_size": 7.9, "mean_absolute_difference_in_changes_between_members_as_percent_of_their_mean_size": 7.1}, "PBEsol against r²SCAN+rVV10": {"on_each_member's_sign": {"agree": 6, "disagree": 0}, "on_each_pair's_order": {"agree": 14, "disagree": 0, "too_close_to_tell": 1}, "mean_difference": 1.27, "mean_absolute_difference_as_percent_of_the_mean_size": 12.1, "mean_absolute_difference_in_changes_between_members_as_percent_of_their_mean_size": 20.6}, "LDA against r²SCAN+rVV10": {"on_each_member's_sign": {"agree": 6, "disagree": 0}, "on_each_pair's_order": {"agree": 15, "disagree": 0}, "mean_difference": 2.33, "mean_absolute_difference_as_percent_of_the_mean_size": 19.7, "mean_absolute_difference_in_changes_between_members_as_percent_of_their_mean_size": 31.0}, "HSE06 against r²SCAN+rVV10": {"on_each_member's_sign": {"agree": 6, "disagree": 0}, "on_each_pair's_order": {"agree": 15, "disagree": 0}, "mean_difference": 0.167, "mean_absolute_difference_as_percent_of_the_mean_size": 2.8, "mean_absolute_difference_in_changes_between_members_as_percent_of_their_mean_size": 4.6}}}, {"quantity": "the wurtzite phase's C33, in GPa", "methods_and_checks": [{"for": ["AlN", "Al0.75Sc0.25N", "Al0.67Sc0.33N", "Al0.83Sc0.17N"], "about": "DFT, for one domain at 0 K, from structures that the learned potential PET-MAD proposed. Each functional has its own relaxations. Against measurements, the stiffness of stress-free cells in r²SCAN+rVV10 had errors of −16 to +14% (19 values) in AlN and its alloys."}, {"for": ["GaN", "Ga0.75Sc0.25N"], "about": "DFT, for one domain at 0 K, from structures that the learned potential PET-MAD proposed. Each functional has its own relaxations. Against measurements, the stiffness of stress-free cells in r²SCAN+rVV10 had errors of −2 to +5% (5 values) in GaN."}], "members": [{"member": "AlN", "r²SCAN+rVV10": 357.0, "r²SCAN": 357.0, "PBEsol": 329.0, "LDA": 344.0, "HSE06": 353.0}, {"member": "GaN", "r²SCAN+rVV10": 374.0, "r²SCAN": 370.0, "PBEsol": 353.0, "LDA": 378.0, "HSE06": 371.0}, {"member": "Al0.75Sc0.25N", "r²SCAN+rVV10": 239.0, "r²SCAN": 241.0, "PBEsol": 214.0, "LDA": 220.0, "HSE06": 236.0}, {"member": "Al0.67Sc0.33N", "r²SCAN+rVV10": 194.0, "r²SCAN": 199.0, "PBEsol": 170.0, "LDA": 172.0, "HSE06": 194.0}, {"member": "Al0.83Sc0.17N", "r²SCAN+rVV10": 274.0, "r²SCAN": 275.0, "PBEsol": 249.0, "LDA": 257.0, "HSE06": 271.0}, {"member": "Ga0.75Sc0.25N", "r²SCAN+rVV10": 249.0, "r²SCAN": 250.0, "PBEsol": 236.0, "LDA": 247.0, "HSE06": 252.0}], "agreement": {"margin": 1.5, "all methods": {"on_each_member's_sign": {"agree": 6, "disagree": 0}, "on_each_pair's_order": {"agree": 15, "disagree": 0}}, "r²SCAN against r²SCAN+rVV10": {"on_each_member's_sign": {"agree": 6, "disagree": 0}, "on_each_pair's_order": {"agree": 15, "disagree": 0}, "mean_difference": 0.833, "mean_absolute_difference_as_percent_of_the_mean_size": 0.8, "mean_absolute_difference_in_changes_between_members_as_percent_of_their_mean_size": 4.0}, "PBEsol against r²SCAN+rVV10": {"on_each_member's_sign": {"agree": 6, "disagree": 0}, "on_each_pair's_order": {"agree": 15, "disagree": 0}, "mean_difference": -22.7, "mean_absolute_difference_as_percent_of_the_mean_size": 8.1, "mean_absolute_difference_in_changes_between_members_as_percent_of_their_mean_size": 6.9}, "LDA against r²SCAN+rVV10": {"on_each_member's_sign": {"agree": 6, "disagree": 0}, "on_each_pair's_order": {"agree": 15, "disagree": 0}, "mean_difference": -11.5, "mean_absolute_difference_as_percent_of_the_mean_size": 4.6, "mean_absolute_difference_in_changes_between_members_as_percent_of_their_mean_size": 14.5}, "HSE06 against r²SCAN+rVV10": {"on_each_member's_sign": {"agree": 6, "disagree": 0}, "on_each_pair's_order": {"agree": 15, "disagree": 0}, "mean_difference": -1.67, "mean_absolute_difference_as_percent_of_the_mean_size": 0.9, "mean_absolute_difference_in_changes_between_members_as_percent_of_their_mean_size": 3.4}}}]}